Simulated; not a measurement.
{"formula": "FeCo5", "space_group": "Cmmm", "property": "orbital make-up of the electronic states", "method": {"name": "r²SCAN, with Löwdin's projections of the states", "program": "our DFT code", "known_error": "In our tests on 61 crystals, our DFT code and VASP agreed within 0.05 eV on a centre and 1 point on a share nine times in ten, but another choice of orbitals often changes a share by 10 to 60% of itself, and typically moves a centre by 0.1 eV, or by 0.3 for an early metal's d and 0.7 for a metal's p."}, "notes": ["Our DFT code projects the states on free atoms' orbitals, made orthogonal by Löwdin's method, and our own script averages over energy, so counts and shares are approximate.", "A shell's centre is the mean energy of the middle 80% of its filled states, over all its element's atoms, and its marks are the means around their 10% and 90% points. Its count includes its share of the bonds, so a formally empty shell has one too.", "Energies are from the Fermi level, and states are counted down to −12 eV. A shell may have gaps between its marks, so its centre is a mean and needn't be a level. Weight in a distant band can pull a mark far out, and the centre too.", "Densities of states are of both spins, and are converged to about 5%, except beside narrow peaks and in dips. Those at the Fermi level are averaged over about 0.1 eV, so beside a steep edge they take in its tail.", "The rest of the states lies in shells that aren't named, such as most elements' outer s, or in no orbital, as between the atoms. Most metals' empty p shells aren't projected on, so their neighbours' counts and shares take in part of that weight.", "The remaining notes are on the crystal's structure and ground state.", "r²SCAN puts the magnetic metals Cr, Fe and Co too low in energy beside many of their compounds, so one that has been made can seem unstable, most of all where that element is among its competing phases.", "r²SCAN can give a metal moments that are too large, or that the real one lacks, and can choose the wrong order."], "caution": "The crystal's structure or ground state is in some doubt; see the notes after the results.", "structure": {"cell": {"a": 2.811, "b": 11.928, "c": 3.978}, "sites": [["Fe", "2a", 0, 0, 0], ["Co", "2c", 0.5, 0, 0.5], ["Co", "4i", 0, 0.3347, 0], ["Co", "4j", 0, 0.1678, 0.5]], "relaxed_in": "r²SCAN", "starting_structure": "a calculated one from the Alexandria database"}, "values": {"filled_shells": {"Fe 3d": {"electrons_per_atom": 6.7, "centre_eV": -3.39, "lower_mark_eV": -5.5, "upper_mark_eV": -1.6}, "Co 3d": {"electrons_per_atom": 7.7, "centre_eV": -3.21, "lower_mark_eV": -5.3, "upper_mark_eV": -1.4}}, "states_at_the_fermi_level_per_eV_per_atom": 0.74, "mean_states_per_eV_per_atom_in_ranges_from_the_fermi_level": {"−1.5 to 0 eV": 0.5, "−0.3 to 0 eV": 0.74, "0 to 0.3 eV": 0.85, "0 to 1.5 eV": 1.24}, "shares_at_the_fermi_level_percent": {"Co 3d": 79, "Fe 3d": 8, "the rest": 13}, "states_at_the_fermi_level_per_eV_per_atom_of_its_element": {"Fe 3d": 0.34, "Co 3d": 0.7}}, "ground_state": {"method": "r²SCAN", "program": "our DFT code", "energy_above_hull_meV_per_atom": 3, "magnetic_order": "ferromagnetic"}, "notes_on_the_results": {"notes": ["Within 1.5 eV of the Fermi level the density of states, per eV and atom and averaged over about 0.1 eV, is highest (1.56) at +1.25 eV. Within 1.5 eV of the Fermi level it is lowest (0.34) at −0.90 eV.", "The remaining notes are on the crystal's structure and ground state.", "The crystal's relaxation moved far from the starting structure.", "The crystal's relaxation began in space group Amm2 with 6 atoms in the primitive cell, and ended within 0.03 Å of the higher symmetry of space group Cmmm."]}, "run_times": {"this_property": ["Our DFT code, r²SCAN single point with density of states (6 atoms, 1,521 k-points, 9,792-point k-mesh for the density of states, spin-polarised): 71 s on 16 vCPUs (AMD EPYC)."]}}